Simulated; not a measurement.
{"formula": "MnIn2AlS6", "space_group": "C2/c", "property": "refractive index and optical absorption", "method": {"name": "r²SCAN by independent particles, moved to HSE06's gap, without excitons, local fields, phonons or spin–orbit coupling", "program": "dft", "known_error": "We have no test on magnets, and in our tests on 54 other crystals with direct gaps over 1.2 eV, it missed the refractive index measured below the gap by 3% on average."}, "notes": ["In a magnet one shift for all transitions is crude, and those within an ion's own shell, which colour many such crystals, are missing. Its magnetic order, with its orbitals, has less symmetry than the given structure, and so adds to any difference between polarisations. Domains, or warmth, would average that part out.", "Spin–orbit coupling, which is left out, may change the gap and this spectrum.", "The onsets share the error of HSE06's gap. In our tests on 44 magnetic insulators of 3d metals, HSE06 missed the measured gap, mostly an edge of absorption, by 0.7 eV on average, and was usually too wide.", "The remaining notes are on the crystal's structure and ground state.", "r²SCAN can choose the wrong magnetic order, or give one to a crystal that really has none."], "caution": "Some of these results are doubtful; see the notes after them.", "values": {"refractive_index_at_long_wavelengths": 2.76, "electronic_permittivity": 7.61, "refractive_index_at_589_nm": 3.03, "refractive_index_at_589_nm_by_polarisation": {"at 45° from c": 2.72, "at 19° from b": 3.12, "at 42° from a": 3.24}, "birefringence_at_long_wavelengths": 0.261, "birefringence_at_589_nm": 0.518, "abbe_number": null, "onset_of_direct_absorption_at_1_per_μm_eV": 1.36, "onset_above_band_gap_eV": 0.15, "onset_of_direct_absorption_at_10_per_μm_eV": 2.43, "direct_absorption_at_589_nm_per_μm": 7.9, "efficiency_of_an_ideal_solar_cell_0.5_μm_thick_by_direct_absorption_percent": 28.7}, "structure": {"cell": {"a": 11.94, "b": 10.813, "c": 6.6, "beta": 95.35}, "sites": [["Mn", "4e", 0, 0.0855, 0.25], ["In", "8f", 0.1824, 0.4018, 0.2855], ["Al", "4e", 0, 0.7521, 0.25], ["S", "8f", 0.108, 0.0823, 0.6238], ["S", "8f", 0.1115, 0.2256, 0.0811], ["S", "8f", 0.1297, 0.3946, 0.6373]], "relaxed_in": "r²SCAN", "starting_structure": "a calculated one from the Alexandria database"}, "ground_state": {"method": "r²SCAN", "program": "dft", "energy_above_hull_meV_per_atom": 84, "magnetic_order": "antiferromagnetic"}, "notes_on_the_results": {"notes": ["Every transition is moved up by 0.61 eV, which makes the least direct gap 1.35 eV, as in HSE06. The band gap in HSE06 is 1.21 eV, and without phonons nothing is absorbed between the two.", "The transition across r²SCAN's least direct gap is weak: its Kane energy 2|p|²/m is 0.03 eV, as a mean over polarisations. The first transition at that point whose mean Kane energy is 1 eV or more lies 2.59 eV higher.", "The polarisations' onsets lie close together: their spread, from where one reaches 1 per μm to where all do, is 0.05 eV.", "Up to 8 eV, the mean ε₂, smoothed by 0.1 eV, has peaks of 2.2 at 1.6 eV, 6.3 at 4.2 eV and 7.6 at 7.2 eV.", "Light of 589 nm lies above the direct gap, so the index there is the real part of a complex one, which we haven't tested and which can change fast with the wavelength. The mean index rises by 0.1215 from 656 to 486 nm, for an Abbe number of 16.7, which doesn't count, since the crystal absorbs at or near those wavelengths.", "Sunlight (AM1.5G) offers 39.7 mA/cm² above the band gap of 1.21 eV, of which a film 500 nm thick on a mirror, with no reflection at its front, absorbs 34.3 by direct transitions. With only the radiative loss of a perfect absorber with that gap, a film's efficiency would be 28.7%.", "The remaining notes are on the crystal's structure and ground state.", "In its magnetic order, a distortion strains the crystal by up to 0.2%, which is averaged out in the structure that is given.", "Without a U, the gap in r²SCAN of a compound with moments on an open d shell can be several times too narrow."]}, "run_times": {"this_property": ["HSE06 single point with band energies (40 atoms, 8 k-points, bands at 8 k-points, spin-polarised): 99 s on 32 vCPUs (AMD EPYC).", "r²SCAN single point with independent-particle optics (40 atoms, 54 k-points, 340 bands, k·p interpolation between the k-points, spin-polarised): 4.7 min on 16 vCPUs (AMD EPYC).", "r²SCAN single point with independent-particle optics (40 atoms, 54 k-points, 1 k-point for the optics, 76 empty bands, spin-polarised): 2.8 min on 16 vCPUs (AMD EPYC).", "Together these used 2.9 vCPU-hours."]}}